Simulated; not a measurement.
{"formula": "BaSnSi3O9", "space_group": "P-6c2", "property": "point defect", "of": {"defect": "Sn on Ba's site"}, "method": {"name": "HSE06 supercell at one k-point, with the atoms held where r²SCAN left them after a search in PBEsol, and corrected for its size", "program": "VASP 6.6.1, with our DFT code for the band gap and the permittivities, and pydefect 0.10.1 for the correction", "known_error": "This sort of defect wasn't checked systematically, but donors' levels deeper than 0.1 eV were 0.3 eV from measured ones on average, and anion vacancies' 0.5 eV."}, "notes": ["Charges from +2 to −2 were calculated, in a supercell of 84 atoms whose images lie 9.9 Å apart. There, at one mean-value k-point, away from Γ, VASP relaxed 19 defect structures with PBEsol, and then, with r²SCAN, the best at each charge that the defect held. A relaxation stops, often at its first step in the second functional, once it is predicted to gain under 4 meV more in the first or 8 meV in the second, and that gain is counted. One that runs out of steps may have up to 50 meV left. The size correction (after Kumagai and Oba) uses a static permittivity of 7.2 to 8.1 by axis.", "VASP then ran HSE06 on four of the defect's structures and on the perfect cell, with the atoms held. Those are the states that were stable in r²SCAN or might become so, and the hybrid hasn't tested any other charge. The valence-band top is the perfect cell's highest level, moved by r²SCAN's step from its k-point to the true top, and the gap of 5.8 eV is HSE06's by our DFT code. These values leave out spin–orbit coupling, which hardly changes the ground state's gap.", "Only the nearest neighbours are listed, so longer bonds may be left out.", "The remaining notes are on the crystal's structure and ground state.", "The gap in r²SCAN is typically 20 to 30% too narrow, by our tests."], "caution": "Some of these results are doubtful; see the notes after them.", "values": {"host_band_gap_eV": 5.8, "stable_charges": null, "transition_levels": [{"charges": "+2/0", "above_valence_band_eV": null, "below_conduction_band_eV": null}, {"charges": "0/-1", "above_valence_band_eV": 5.14, "below_conduction_band_eV": 0.66}]}, "structure": {"cell": {"a": 6.753, "c": 9.888}, "sites": [["Ba", "2a", 0, 0, 0], ["Sn", "2c", "1/3", "2/3", 0], ["Si", "6k", 0.4479, 0.0503, 0.25], ["O", "6k", 0.4173, 0.2774, 0.25], ["O", "12l", 0.0873, 0.41, 0.1144]], "relaxed_in": "r²SCAN", "starting_structure": "a measured one from the Crystallography Open Database"}, "ground_state": {"method": "r²SCAN", "program": "our DFT code", "energy_above_hull_meV_per_atom": 0, "magnetic_order": "none"}, "notes_on_the_results": {"notes": ["The study in r²SCAN has these doubts. At a charge of +2, but for the move of the valence-band top to HSE06's, holes are bound hardly more deeply than in the perfect crystal, if at all, and may lie on the host. So that charge isn't counted. Whether a charge more positive than 0 is stable isn't known, since that turns on an energy that this method can't give. The hybrid ran only on its structures, so a level beside a charge of +2 isn't settled here either.", "As the Fermi level rises through the gap, the defect's charge seems to go from +2 to 0, then −1. (+2/0) isn't settled, and came out 0.75 eV above the valence-band top and 5.05 eV below the conduction-band bottom. It takes more than one electron at once, but there the charge +1 lies 0.09 eV higher, so near that a negative U isn't shown. (0/−1) lies 5.14 eV above the valence-band top and 0.66 eV below the conduction-band bottom.", "Counting from the valence-band top, the study from r²SCAN's energies, in the same gap, has (+2/0) at 0.96 eV; (0/−1) at 5.15 eV. Not all of that study's levels are settled.", "At a charge of +2, it has 6 O at 2.27 Å, where Ba had 6 O at 2.77 Å. At a charge of 0, it has 6 O at 2.53 to 2.75 Å, where Ba had 6 O at 2.77 Å. At a charge of −1, with one unpaired electron and 77% of the atoms' spin on one Sn, it has 6 O at 2.59 to 3.05 Å, where Ba had 6 O at 2.77 Å, and lies 0.5 Å off the site.", "HSE06 often makes so wide a gap too narrow, by a few tenths of an eV or, in the widest, by over 2 eV, so levels may lie further from one edge or both than is given, and one just inside the true gap may be missed."]}, "run_times": {"this_property": ["Our DFT code, r²SCAN single point (28 atoms, 48 k-points): 6 s on 16 vCPUs (AMD EPYC).", "Our DFT code, HSE06 single point with band energies (28 atoms, 18 k-points, bands at 1 k-point): 85 s on 16 vCPUs (AMD EPYC).", "Our DFT code, r²SCAN single point with band energies (28 atoms, 75 k-points, bands at 4 k-points): 21 s on 4 vCPUs (AMD EPYC).", "Our DFT code, r²SCAN DFPT Γ-point phonons, permittivity and Born charges with their ground state (28 atoms, 48 k-points, further k-points of its own for the field's response): 3.0 min on 4 vCPUs (AMD EPYC 9R45).", "pydefect, finite-size charge corrections, 21 runs: 2 to 4 s each on 4 vCPUs, summing to 58 s.", "Its runs, timed or not, include those on the perfect crystal, and the semilocal search for the defect's structures."]}}